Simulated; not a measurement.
{"material": "amorphous Dy₀.₉Si₀.₁O₁.₅₅ on 4H-SiC", "family": "amorphous insulators on GaN and silicon carbide", "design": {"channel": "4H-SiC", "host": "Dy", "guest": "Si", "share": 0.1, "nitrogen": 0}, "what": "one cell of amorphous Dy₀.₉Si₀.₁O₁.₅₅", "formula": "Dy36O62Si4", "method": "Quenched from the melt with the learned potential PET-MAD, which also gave the vibrations, and relaxed with its cell in r²SCAN (our DFT code). The gap with vibrations is from one snapshot, so its difference from the gap at rest is noisy. A gap is at Γ. It passes over one filled level for every 20 anions, and up to as many empty ones that are spread over fewer than ten atoms. The optical permittivity is from r²SCAN in VASP.", "check_against_measurements": {"summary": "Barriers for holes were compared with 18 photoemission values from three groups, mostly of simple oxides on GaN. A change of insulator within one group's values was 0.63 eV off, against 1.03 eV for predicting no change, but among the metal oxides alone it was hardly better than predicting no change. Barriers for electrons failed the same check (1.6 eV off, no better than no change), and oxynitrides, the interface's own dipole and the other properties are unchecked.", "properties": {"barrier for holes": {"bar": "missed, with an error in a change of 0.63 eV, where 0.5 was allowed and predicting no change gives 1.03", "least_change_taken_as_resolved": "0.65 eV"}}, "failed": {"barrier for electrons": "an error in a change of 1.63 eV, against a bar of 0.50 and 1.60 for predicting no change"}}, "known_limit": "Against 12 measured cases on GaN and SiC, ten of this method's conduction edges were within about 0.8 eV, as often high as low. MgO's was about 3 eV too low, and that of an oxide of Al and Ti 1.5 eV too high. So a change in the barrier for electrons between insulators was no better than predicting none. Where our DFT code holds a lanthanide's 4f shell in the core, it uses pslibrary's PAW files with an added f projector. That projector was set by agreement with VASP, so a repeat in VASP isn't wholly independent.", "caveats": ["The learned potential treated Dy as Y. DFT has Dy with its 4f shell in the core, so the edges leave out any 4f levels.", "By our own rule, a cell is partly crystallised if its cations' strongest Bragg peak is over half a perfect crystal's. Glassy ones have 0.15 to 0.4 of it, and some lie between.", "The hybrid's gaps of these glasses can miss those of real films by about 2 eV either way. Silica's is 9.9 eV against a measured 8.9 (Afanas'ev and Stesmans, 2000), and MgO's barriers on GaN are 2.3 eV for holes and 0.1 for electrons, against a measured 1.2 and 2.8 (Supardan and colleagues, 2019)."], "quench_ps": 13.8, "partly_crystallised": false, "density_g_cm3": 7.592, "optical_permittivity_zz": 3.661, "gap_ev": {"r2scan": 3.92, "hse06": 4.935, "dielectric_dependent_pbe0": 5.876, "dielectric_dependent_pbe0_with_vibrations": 5.441}, "cations": {"Dy": {"anions_around": 6.139, "median_bond_angstrom": 2.283}, "Si": {"anions_around": 4.0, "median_bond_angstrom": 1.644}}, "largest_force_left_ev_angstrom": 0.042, "structure_from_learned_potential": {"lattice_angstrom": [[11.539, 0.0, 0.0], [0.0, 11.539, 0.0], [0.0, 0.0, 11.539]], "sites_fractional": [["Dy", 0.7428, 0.027, 0.6117], ["Dy", 0.8841, 0.7418, 0.0821], ["O", 0.5543, 0.1095, 0.1999], ["Dy", 0.8573, 0.0838, 0.8888], ["Dy", 0.0839, 0.401, 0.5106], ["O", 0.3248, 0.4995, 0.8247], ["O", 0.6655, 0.9332, 0.4437], ["Dy", 0.5568, 0.0921, 0.3968], ["O", 0.8168, 0.8972, 0.9766], ["O", 0.347, 0.1231, 0.3458], ["Dy", 0.1773, 0.8013, 0.1257], ["O", 0.6903, 0.5207, 0.4142], ["O", 0.5491, 0.6308, 0.158], ["Dy", 0.0465, 0.6688, 0.607], ["Dy", 0.8544, 0.5942, 0.3452], ["Dy", 0.6205, 0.5631, 0.9848], ["Dy", 0.5068, 0.0637, 0.7931], ["Si", 0.6469, 0.5129, 0.5472], ["O", 0.6296, 0.892, 0.6862], ["O", 0.9412, 0.7364, 0.4365], ["Dy", 0.3835, 0.5281, 0.1477], ["O", 0.7102, 0.1706, 0.0043], ["O", 0.518, 0.2712, 0.7813], ["O", 0.9033, 0.7168, 0.7341], ["O", 0.3002, 0.928, 0.0682], ["Si", 0.2657, 0.2002, 0.6256], ["O", 0.72, 0.4032, 0.6026], ["O", 0.9586, 0.1854, 0.7698], ["Dy", 0.2745, 0.8481, 0.6902], ["O", 0.7805, 0.6554, 0.9367], ["Dy", 0.3786, 0.3201, 0.8942], ["Dy", 0.0452, 0.3446, 0.8095], ["O", 0.4114, 0.7274, 0.6079], ["Dy", 0.6747, 0.0008, 0.0923], ["Dy", 0.2209, 0.0637, 0.9107], ["O", 0.366, 0.9255, 0.834], ["O", 0.3259, 0.3357, 0.1781], ["O", 0.1728, 0.5586, 0.5039], ["O", 0.5118, 0.7432, 0.3609], ["Dy", 0.5523, 0.2758, 0.5963], ["Dy", 0.7078, 0.816, 0.8389], ["O", 0.1238, 0.0451, 0.3295], ["O", 0.1864, 0.1242, 0.1084], ["O", 0.9273, 0.4335, 0.4192], ["Dy", 0.3132, 0.6703, 0.4354], ["O", 0.8694, 0.3953, 0.8649], ["O", 0.1934, 0.2618, 0.9111], ["O", 0.3538, 0.2856, 0.5589], ["O", 0.1546, 0.7222, 0.7658], ["O", 0.9004, 0.5752, 0.1684], ["Dy", 0.0261, 0.0689, 0.6412], ["O", 0.1391, 0.2639, 0.6446], ["Dy", 0.8841, 0.4081, 0.0752], ["Dy", 0.007, 0.8468, 0.8398], ["O", 0.0316, 0.0053, 0.9677], ["O", 0.9772, 0.2443, 0.1045], ["Dy", 0.6942, 0.3091, 0.8535], ["O", 0.5111, 0.4797, 0.5677], ["O", 0.4067, 0.141, 0.9689], ["Dy", 0.8211, 0.5475, 0.7594], ["O", 0.2961, 0.6675, 0.0443], ["O", 0.5164, 0.0887, 0.5891], ["O", 0.2234, 0.7677, 0.3014], ["O", 0.8205, 0.0214, 0.2146], ["O", 0.7698, 0.3363, 0.2263], ["O", 0.7046, 0.1337, 0.7651], ["O", 0.0793, 0.4551, 0.9849], ["Dy", 0.8257, 0.9026, 0.3542], ["Dy", 0.086, 0.8634, 0.3898], ["Dy", 0.0061, 0.0613, 0.1526], ["Si", 0.5839, 0.744, 0.239], ["O", 0.1748, 0.2678, 0.3874], ["O", 0.7069, 0.4047, 0.0212], ["O", 0.729, 0.7479, 0.2588], ["O", 0.7125, 0.172, 0.4905], ["O", 0.881, 0.9639, 0.7438], ["O", 0.1768, 0.8004, 0.5365], ["O", 0.0016, 0.8571, 0.21], ["O", 0.0525, 0.7333, 0.9926], ["O", 0.5876, 0.9411, 0.9279], ["Dy", 0.4715, 0.5786, 0.7348], ["Dy", 0.4424, 0.8302, 0.9821], ["Dy", 0.58, 0.7887, 0.5388], ["Dy", 0.7647, 0.33, 0.407], ["O", 0.3146, 0.145, 0.7426], ["O", 0.5522, 0.8549, 0.1553], ["O", 0.9265, 0.9887, 0.4967], ["O", 0.4827, 0.4192, 0.0271], ["O", 0.6727, 0.6355, 0.6148], ["O", 0.5343, 0.7022, 0.8727], ["Dy", 0.6169, 0.2882, 0.1392], ["Dy", 0.3658, 0.0911, 0.1473], ["O", 0.5489, 0.2887, 0.3794], ["O", 0.3612, 0.5236, 0.3299], ["Dy", 0.1543, 0.3056, 0.0921], ["Si", 0.2129, 0.1314, 0.3927], ["Dy", 0.3669, 0.3426, 0.3685], ["Dy", 0.1789, 0.5975, 0.9099], ["O", 0.2174, 0.0934, 0.5342], ["O", 0.6309, 0.4914, 0.8075], ["O", 0.0047, 0.4876, 0.6765], ["O", 0.1335, 0.9658, 0.7515]]}, "structure_after_r2scan": {"lattice_angstrom": [[11.423, 0.063, -0.104], [0.063, 11.588, -0.002], [-0.104, -0.002, 11.491]], "sites_fractional": [["Dy", 0.7405, 0.0262, 0.612], ["Dy", 0.8818, 0.7434, 0.0812], ["O", 0.5615, 0.1177, 0.202], ["Dy", 0.8597, 0.0801, 0.8903], ["Dy", 0.0851, 0.3988, 0.5129], ["O", 0.3235, 0.4942, 0.83], ["O", 0.6658, 0.933, 0.4444], ["Dy", 0.5593, 0.096, 0.3975], ["O", 0.8191, 0.8952, 0.97], ["O", 0.3518, 0.1214, 0.3443], ["Dy", 0.1726, 0.7977, 0.1223], ["O", 0.6859, 0.5231, 0.4166], ["O", 0.5365, 0.66, 0.139], ["Dy", 0.0475, 0.6669, 0.6041], ["Dy", 0.8497, 0.5924, 0.3433], ["Dy", 0.6195, 0.5612, 0.9832], ["Dy", 0.508, 0.0622, 0.7952], ["Si", 0.6442, 0.5131, 0.5499], ["O", 0.6255, 0.8935, 0.6855], ["O", 0.9389, 0.7342, 0.4326], ["Dy", 0.3813, 0.5344, 0.1501], ["O", 0.7107, 0.1696, 0.0017], ["O", 0.5172, 0.2697, 0.7868], ["O", 0.9056, 0.7164, 0.7315], ["O", 0.2925, 0.9211, 0.0589], ["Si", 0.2669, 0.1971, 0.6268], ["O", 0.7188, 0.4026, 0.6053], ["O", 0.957, 0.1853, 0.7736], ["Dy", 0.2755, 0.8483, 0.6899], ["O", 0.7791, 0.6525, 0.9333], ["Dy", 0.3814, 0.3177, 0.903], ["Dy", 0.0475, 0.3417, 0.8109], ["O", 0.4126, 0.7272, 0.6067], ["Dy", 0.6749, 0.0053, 0.0925], ["Dy", 0.2244, 0.0603, 0.9132], ["O", 0.3683, 0.9243, 0.8354], ["O", 0.3167, 0.356, 0.1827], ["O", 0.1762, 0.5534, 0.5012], ["O", 0.5086, 0.7493, 0.3582], ["Dy", 0.5502, 0.2769, 0.6002], ["Dy", 0.7022, 0.8123, 0.8383], ["O", 0.1286, 0.041, 0.3281], ["O", 0.1967, 0.1223, 0.1134], ["O", 0.9253, 0.4369, 0.4229], ["Dy", 0.3139, 0.6694, 0.4365], ["O", 0.8727, 0.399, 0.8634], ["O", 0.1967, 0.2572, 0.9135], ["O", 0.3519, 0.2867, 0.5629], ["O", 0.1575, 0.7233, 0.7644], ["O", 0.8965, 0.576, 0.1673], ["Dy", 0.0259, 0.07, 0.6414], ["O", 0.137, 0.2579, 0.6454], ["Dy", 0.8873, 0.4093, 0.0741], ["Dy", 0.0076, 0.8459, 0.8371], ["O", 0.0355, 0.0025, 0.9703], ["O", 0.9771, 0.2417, 0.1054], ["Dy", 0.7007, 0.3083, 0.8485], ["O", 0.5075, 0.4813, 0.5689], ["O", 0.412, 0.1365, 0.977], ["Dy", 0.8215, 0.5502, 0.7597], ["O", 0.289, 0.6656, 0.04], ["O", 0.5206, 0.0912, 0.5898], ["O", 0.2228, 0.7637, 0.2987], ["O", 0.8246, 0.0218, 0.2119], ["O", 0.7668, 0.348, 0.2269], ["O", 0.7037, 0.1302, 0.7662], ["O", 0.0793, 0.4507, 0.9861], ["Dy", 0.8256, 0.9036, 0.3529], ["Dy", 0.0851, 0.8622, 0.3889], ["Dy", 0.0122, 0.0604, 0.1543], ["Si", 0.5736, 0.762, 0.234], ["O", 0.1755, 0.2649, 0.3868], ["O", 0.71, 0.4017, 0.0143], ["O", 0.7206, 0.7607, 0.2469], ["O", 0.7187, 0.1713, 0.4897], ["O", 0.8847, 0.9667, 0.7392], ["O", 0.1772, 0.7945, 0.5351], ["O", 0.9997, 0.8549, 0.2079], ["O", 0.0469, 0.7283, 0.9894], ["O", 0.5878, 0.934, 0.9318], ["Dy", 0.4647, 0.5761, 0.7351], ["Dy", 0.4416, 0.8235, 0.9833], ["Dy", 0.5808, 0.7868, 0.5384], ["Dy", 0.761, 0.3325, 0.4085], ["O", 0.3177, 0.1418, 0.7448], ["O", 0.531, 0.8813, 0.165], ["O", 0.9332, 0.9845, 0.4926], ["O", 0.4866, 0.4207, 0.0383], ["O", 0.6737, 0.6343, 0.6184], ["O", 0.5323, 0.6999, 0.8682], ["Dy", 0.6178, 0.2896, 0.133], ["Dy", 0.3756, 0.0673, 0.1504], ["O", 0.5477, 0.2913, 0.39], ["O", 0.3763, 0.5281, 0.3334], ["Dy", 0.1566, 0.3019, 0.0937], ["Si", 0.2171, 0.1294, 0.3915], ["Dy", 0.3652, 0.3487, 0.3707], ["Dy", 0.1732, 0.5937, 0.907], ["O", 0.2225, 0.0909, 0.5334], ["O", 0.6265, 0.4895, 0.807], ["O", 0.0113, 0.488, 0.6791], ["O", 0.1341, 0.9651, 0.751]]}, "run_times": ["r²SCAN and HSE06 on the channel's crystal in our DFT code (8 atoms): 8 s on 16 vCPUs (Intel Xeon).", "melt, quench and vibrations of the glass with PET-MAD, 6 runs (102 atoms): 1,871 to 2,344 s each on 4 vCPUs (AMD EPYC, Intel Xeon).", "r²SCAN relaxation of the glass in our DFT code, 6 runs (102 atoms): 235 to 372 s each on 16 vCPUs (AMD EPYC, Intel Xeon).", "levels of the glass in our DFT code, once with HSE06 and twice with dielectric-dependent PBE0, 6 runs (102 atoms): 291 to 630 s each on 16 vCPUs (AMD EPYC, Intel Xeon).", "melt and quench of the insulator on the channel with PET-MAD, 10 runs (272 atoms): 1,136 to 2,006 s each on 16 vCPUs (AMD EPYC).", "r²SCAN relaxation of the stack in our DFT code, 10 runs (368 atoms): 207 to 500 s each on 16 vCPUs (Intel Xeon)."]}